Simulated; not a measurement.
{"formula": "MnFeIrGa", "space_group": "F-43m", "property": "magnetocrystalline anisotropy and orbital moments", "method": {"name": "r²SCAN with spin–orbit coupling, by second variation with a local stand-in for r²SCAN's exchange–correlation kernel in the spins' response", "program": "dft", "known_error": "We haven't tested its orbital moments against measurements."}, "notes": ["Orbital moments are means over a site's atoms, within atomic spheres, in second variation, and positive where parallel to the atom's spin.", "The finest k-mesh has 729 points, with 43 empty bands and a smearing of 0.1 eV.", "The remaining notes are on the crystal's structure and ground state.", "r²SCAN puts the magnetic metals Cr, Fe and Co too low in energy beside many of their compounds, so one that has been made can seem unstable, most of all where that element is among its competing phases.", "r²SCAN can give a metal moments that are too large, or that the real one lacks, and can choose the wrong order."], "values": {"anisotropy_constant_MJ_per_m3": null, "spin_magnetisation_T": 1.47, "orbital_moments_μB": {"spins along a": {"Mn": 0.039, "Fe": 0.058, "Ir": 0.044, "Ga": 0.005}}}, "structure": {"cell": {"a": 6.004}, "sites": [["Mn", "4a", 0, 0, 0], ["Fe", "4c", 0.25, 0.25, 0.25], ["Ir", "4b", 0.5, 0.5, 0.5], ["Ga", "4d", 0.75, 0.75, 0.75]], "relaxed_in": "r²SCAN", "starting_structure": "a calculated one from the Open Quantum Materials Database"}, "ground_state": {"method": "r²SCAN", "program": "dft", "energy_above_hull_meV_per_atom": 55, "magnetic_order": "ferromagnetic"}, "notes_on_the_results": {"notes": ["Spin–orbit coupling is added to the collinear state by second variation. In r²SCAN the spin moments within atomic spheres are Mn 3.54, Fe 2.95, Ir 0.47, Ga −0.06 μB.", "The crystal and its order are cubic, so to second order in the coupling no direction is favoured. The fourth-order constant that is left isn't calculated. In a metal it is usually some hundredths of a MJ/m³, but can be much more where an atom has a large orbital moment."]}, "run_times": {"this_property": ["r²SCAN single point with force-theorem magnetic anisotropy (4 atoms, 9×9×9 k-mesh, spin-polarised): 44 s on 4 vCPUs (Intel Xeon)."]}}